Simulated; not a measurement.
{"formula": "BaZnAl", "space_group": "Cmcm", "property": "one free layer's structure and bands, and the energy to peel it off the crystal", "method": {"name": "r²SCAN+rVV10", "program": "dft", "known_error": "Layers with moments or a Hubbard U are all but untested against measurement, and in our tests of r²SCAN+rVV10 on others its exfoliation energies lay within the wide scatter of measurements for three crystals and 35% under the one measurement for a fourth, and of gapless layers only graphene has been compared, whose work function it put 0.3 eV too low."}, "notes": ["The layer's values leave out spin–orbit coupling.", "r²SCAN can give a metal moments that the real one lacks, so the layer's may be false, and so may the bands that it has with them.", "The layer was relaxed with about 14 Å of vacuum between its images, keeping its symmetry, and wasn't tested for distortions or unstable vibrations. Its cell is converged to about 0.3% by its stress, with any steps made between relaxations in fixed cells.", "The space group and the ground state are the bulk crystal's, as are the sizes of the errors in the later notes, though their warnings about the method hold for the layer too."], "caution": "Some of these results are doubtful; see the notes after them.", "structure": {"free_layer": {"layer_group_in_its_standard_setting": "p4/nmm", "cell": {"a": 4.288, "b": 4.288, "gamma": 90.0}, "columns": ["element", "x", "y", "height_Å"], "atoms": [["Ba", 0.5, 0.5, -2.888], ["Ba", 0.0, 0.0, 2.888], ["Zn", 0.0, 0.0, -1.484], ["Zn", 0.5, 0.5, 1.484], ["Al", 0.0, 0.5, 0.0], ["Al", 0.5, 0.0, 0.0]], "relaxed_in": "r²SCAN+rVV10"}, "bulk_crystal": {"cell": {"a": 4.279, "b": 20.033, "c": 4.297}, "sites": [["Ba", "4c", 0, 0.1043, 0.25], ["Zn", "4c", 0, 0.3232, 0.25], ["Al", "4c", 0, 0.7501, 0.25]], "relaxed_in": "r²SCAN+rVV10", "starting_structure": "a calculated one from the Alexandria database"}}, "values": {"exfoliation_energy_meV_per_Å2": 27.0, "exfoliation_energy_meV_per_atom": 83, "exfoliation_energy_from_a_better_stacking_meV_per_Å2": 33.0, "layer_band_gap_eV": 0.0, "layer_states_at_fermi_level_per_eV_per_atom": 0.62, "layer_work_function_eV": 2.39, "layer_magnetic_order": "ferromagnetic", "layer_net_moment_μB_per_formula_unit": 0.19, "layer_thickness_between_outermost_nuclei_Å": 5.78, "layer_strain_when_freed_percent": {"least": -0.2, "greatest": 0.2}, "layer_spacing_in_the_crystal_Å": 10.02, "shortest_contact_between_layers_Å": 4.7}, "ground_state": {"method": "r²SCAN+rVV10", "program": "dft", "energy_above_hull_meV_per_atom": 52, "magnetic_order": "none"}, "notes_on_the_results": {"notes": ["Those differ slightly, which adds to the error of any difference between the runs, and can by itself fail a check.", "By an estimate from runs of rigid layers, the crystal would gain 6.0 meV/Å² by sliding its layers to another stacking.", "Unlike the crystal, the free layer has moments, from a start with parallel spins, which alone was tried.", "The shortest contact between the crystal's layers is Ba–Ba, which may be partly a chemical bond, unlike those in the van der Waals crystals of our tests."]}, "run_times": {"this_property": ["r²SCAN+rVV10 single point, 14 runs (6 atoms, 1,183 k-points): 11 to 26 s each on 16 vCPUs (AMD EPYC), summing to 4.0 min.", "r²SCAN+rVV10 single point, 2 runs (6 atoms, 169 k-points, cell with vacuum): 24 s and 68 s (spin-polarised) on 4 vCPUs (AMD EPYC).", "r²SCAN+rVV10 single point, 2 runs (6 atoms, 169 k-points, spin-polarised, cell with vacuum): 31 to 33 s each on 16 vCPUs (AMD EPYC).", "r²SCAN+rVV10 relaxation in a fixed cell (6 atoms, 169 k-points, spin-polarised, cell with vacuum, 3 steps): 46 s on 16 vCPUs (AMD EPYC).", "r²SCAN+rVV10 single point with band energies (6 atoms, 169 k-points, bands at 77 k-points, spin-polarised, cell with vacuum): 29 s on 16 vCPUs (AMD EPYC).", "Together these used 1.8 vCPU-hours."]}}